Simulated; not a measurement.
{"formula": "VMoNi", "space_group": "P4/nmm", "property": "orbital make-up of the electronic states", "method": {"name": "r²SCAN, with Löwdin's projections of the states", "program": "our DFT code", "known_error": "In our tests on 61 crystals, our DFT code and VASP agreed within 0.05 eV on a centre and 1 point on a share nine times in ten, but another choice of orbitals often changes a share by 10 to 60% of itself, and typically moves a centre by 0.1 eV, or by 0.3 for an early metal's d and 0.7 for a metal's p."}, "notes": ["Our DFT code projects the states on free atoms' orbitals, made orthogonal by Löwdin's method, and our own script averages over energy, so counts and shares are approximate.", "A shell's centre is the mean energy of the middle 80% of its filled states, over all its element's atoms, and its marks are the means around their 10% and 90% points. Its count includes its share of the bonds, so a formally empty shell has one too.", "Energies are from the Fermi level, and states are counted down to −12 eV, or −17 for V 3d and Mo 4d. A shell may have gaps between its marks, so its centre is a mean and needn't be a level. Weight in a distant band can pull a mark far out, and the centre too.", "Densities of states are of both spins, and are converged to about 5%, except beside narrow peaks and in dips. Those at the Fermi level are averaged over about 0.1 eV, so beside a steep edge they take in its tail.", "The rest of the states lies in shells that aren't named, such as most elements' outer s, or in no orbital, as between the atoms. Most metals' empty p shells aren't projected on, so their neighbours' counts and shares take in part of that weight."], "structure": {"origin_choice": 2, "cell": {"a": 3.048, "c": 8.467}, "sites": [["V", "2c", 0.25, 0.25, 0.2203], ["Mo", "2c", 0.25, 0.25, 0.5928], ["Ni", "2c", 0.25, 0.25, 0.9217]], "relaxed_in": "r²SCAN", "starting_structure": "a calculated one from the Alexandria database"}, "values": {"filled_shells": {"V 3d": {"electrons_per_atom": 3.9, "centre_eV": -2.2, "lower_mark_eV": -4.2, "upper_mark_eV": -0.5}, "Mo 4d": {"electrons_per_atom": 5.3, "centre_eV": -2.65, "lower_mark_eV": -4.5, "upper_mark_eV": -0.9}, "Ni 3d": {"electrons_per_atom": 8.8, "centre_eV": -2.28, "lower_mark_eV": -3.8, "upper_mark_eV": -0.9}}, "states_at_the_fermi_level_per_eV_per_atom": 0.7, "mean_states_per_eV_per_atom_in_ranges_from_the_fermi_level": {"−1.5 to 0 eV": 1.21, "−0.3 to 0 eV": 0.7, "0 to 0.3 eV": 0.89, "0 to 1.5 eV": 1.0}, "shares_at_the_fermi_level_percent": {"V 3d": 48, "Ni 3d": 22, "Mo 4d": 14, "the rest": 17}, "states_at_the_fermi_level_per_eV_per_atom_of_its_element": {"V 3d": 1.0, "Mo 4d": 0.29, "Ni 3d": 0.45}}, "ground_state": {"method": "r²SCAN", "program": "our DFT code", "energy_above_hull_meV_per_atom": 61, "magnetic_order": "none"}, "notes_on_the_results": {"notes": ["Within 1.5 eV of the Fermi level the density of states, per eV and atom and averaged over about 0.1 eV, is highest (2.08) at −1.15 eV. Within 1.5 eV of the Fermi level it is lowest (0.63) at −0.40 eV."]}, "run_times": {"this_property": ["Our DFT code, r²SCAN single point with density of states (6 atoms, 720 k-points, 3,528-point k-mesh for the density of states): 38 s on 4 vCPUs (AMD EPYC)."]}}